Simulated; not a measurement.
{"formula": "CaMgZn", "space_group": "P-62m", "property": "plasma frequency and Fermi velocity", "method": {"name": "r²SCAN", "program": "The DFT code and BoltzTraP2 26.3.1", "known_error": "In our tests on 28 metals, its plasma frequencies missed the measured ones by 13% in the median and were mostly too high, most of all in the magnets Fe and FeSn, at 1.7 and 2.6 times the measured."}, "notes": ["BoltzTraP2 interpolated the bands from 1342 irreducible k-points. The sums over the Fermi surface are at 300 K, without spin–orbit coupling. The plasma frequency is Drude's, unscreened. All electrons are taken to have one mean free path λ, which isn't calculated. Correlations that make electrons heavier are left out."], "values": {"plasma_frequency_eV": 4.97, "rms_fermi_velocity_1e5_m_per_s": 5.64, "resistivity_times_mean_free_path_1e-16_ohm_m2": 12.6, "lowest_plasma_frequency_eV": 4.66, "highest_plasma_frequency_eV": 5.54, "resistivity_times_mean_free_path_along_best_axis_1e-16_ohm_m2": 10.4, "resistivity_times_mean_free_path_along_worst_axis_1e-16_ohm_m2": 14.1}, "structure": {"cell": {"a": 7.73, "c": 4.247}, "sites": [["Ca", "3f", 0.4123, 0, 0], ["Mg", "3g", 0.7575, 0, 0.5], ["Zn", "1a", 0, 0, 0], ["Zn", "2d", "1/3", "2/3", 0.5]], "relaxed_in": "r²SCAN", "starting_structure": "a calculated one from the Open Quantum Materials Database"}, "ground_state": {"method": "r²SCAN", "program": "dft", "energy_above_hull_meV_per_atom": 18, "magnetic_order": "none"}, "notes_on_the_results": {"notes": ["The plasma frequency is 4.66 eV in the ab plane and 5.54 along c, with a root mean square of 4.97. On their own k-mesh, these sums have 0.73 states per eV and atom at the Fermi level.", "The resistivity times λ is 14.1 × 10⁻¹⁶ Ω m² in the ab plane and 10.4 along c, with a harmonic mean of 12.6."]}, "run_times": {"this_property": ["r²SCAN single point with band energies (9 atoms, 225 k-points, bands at 42 k-points): 43 s on 4 vCPUs (Intel Xeon).", "r²SCAN single point with band energies, 8 runs (9 atoms, 225 k-points): from 7 s (bands at 228 k-points) to 56 s (bands at 1,342 k-points) on 16 vCPUs, summing to 3.2 min.", "BoltzTraP2, band interpolation and Boltzmann transport, 5 runs (9 atoms, 6 bands): from 7 s (42 irreducible k-points) to 21 s (1,342 irreducible k-points) on 4 vCPUs (Intel Xeon), summing to 56 s.", "Together these used 58 vCPU-minutes."]}}